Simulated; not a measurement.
{"formula": "NiPtTe2", "space_group": "R3m", "property": "optical response and colour of a metal", "method": {"name": "r²SCAN+rVV10", "program": "dft", "known_error": "In our tests on 21 metals, its reflectance near 633 nm missed the measured one by 4 percentage points in the median, but by 19 to 28 in copper, TiN and AuAl₂, and in an earlier test by 38 in VN."}, "notes": ["The spectrum is that of independent particles, without local fields or spin–orbit coupling. The free electrons' damping isn't calculated, but taken as 0.1 eV. The transitions between bands are smeared by 0.1 eV, and their lifetimes, which would smooth peaks and dips, are left out.", "A reflectance is a flat surface's at normal incidence, and the colour is that of its mirror reflection in daylight. They and ε are means over polarisations. The film is free-standing and has that mean ε, and the sunlight is AM1.5G. The sphere is far smaller than the wavelength, and a value for a range is a mean over photon energy. The dip is the lowest clear local minimum from 390 to 750 nm, and its place is only rough.", "Local fields would change ε most for light polarised perpendicular to its layers.", "The lowest plasmon is taken as the first energy at which ε₁ rises through zero with an ε₂ under 2, or under 5 if that zero is sharp. The strongest peak of energy loss can lie far higher. Over 8 eV ε₁ often grazes zero, so the plasmon can be many eV wide, and another zero could have counted. Its energy hasn't been tested against measurement."], "values": {"unscreened_plasma_energy_of_free_electrons_eV": 5.65, "least_unscreened_plasma_energy_over_polarisations_eV": 4.46, "polarisation_of_plasmon_and_onset": "across c", "lowest_plasmon_eV": 18.3, "interband_onset_eV": null, "reflectance_percent": {"450 nm": 46, "550 nm": 59, "633 nm": 66, "650 nm": 67}, "permittivity_at_633_nm": {"ε1": -11, "ε2": 17}, "dip_in_reflectance": {"wavelength_nm": 420, "reflectance_percent": 40}, "interband_ε2": {"0.5 eV": 32, "0.75 eV": 37, "1 eV": 32, "1.25 eV": 27, "1.5 eV": 28, "2 eV": 16, "3 eV": 9.4, "5 eV": 6.5}, "plasmonic_quality_−ε1/ε2_at_633_nm": 0.64, "colour_CIELAB": {"L*": 82, "a*": 0, "b*": 13, "C*": 13}, "sunlight_absorbed_by_an_opaque_piece_percent": 37, "daylight_through_a_10_nm_film_percent": 32, "width_of_hyperbolic_range_eV": 0.0, "absorption_of_a_small_sphere_in_water_um2_per_um3": {"400 to 700 nm": 22, "700 to 1350 nm": 4.6}, "mean_interband_ε2_from_800_to_2500_nm": 32}, "structure": {"cell": {"a": 3.879, "c": 19.667}, "sites": [["Ni", "3a", 0, 0, 0], ["Pt", "3a", 0, 0, 0.2673], ["Te", "3a", 0, 0, 0.5325], ["Te", "3a", 0, 0, 0.7212]], "relaxed_in": "r²SCAN+rVV10", "starting_structure": "a calculated one from the Alexandria database"}, "ground_state": {"method": "r²SCAN+rVV10", "program": "dft", "energy_above_hull_meV_per_atom": 79, "magnetic_order": "none"}, "notes_on_the_results": {"notes": ["The free electrons' plasma energy is 5.65 eV (6.2 across c and 4.5 along c). The plasmon is given for light polarised across c, where the crystal conducts best. That polarisation's ε₁ first rises through zero at 2.96 eV, but with an ε₂ of 8.8 that is too damped to count as a plasmon. The lowest zero that is sharp, or has little loss, is the plasmon at 18.30 eV.", "Up to 8 eV, the mean ε₂ of the transitions between bands has local peaks of 39 at 0.7 eV, 11 at 3.2 eV and 8.4 at 5.4 eV. For light polarised across c, the ε₂ of the transitions between bands is already over 1 at 0.3 eV, the lowest energy that is looked at, so no onset is given. A clear window, in which it stays under 1 just above the plasmon, is looked for only where the plasmon lies under 5 eV.", "At 633 nm, depending on the polarisation, it reflects 68% across c and 61% along c, a contrast of 6 points by the unrounded values.", "Between 0.5 and 5 eV, a small sphere of it in water absorbs with its most prominent peak at 2.76 eV, where its cross-section for each volume is 34 μm² per μm³ and ε is −3.0 + 7.9i for the polarisation that absorbs most. By 5 eV that cross-section has risen further, to 55. The sphere's plasmon needs ε₁ near −3.5 and a small ε₂.", "From 3.72 eV to 4.37 eV, ε₁ is negative for one polarisation and positive for another, and that is the widest of several such stretches. But to count as hyperbolic it has to be larger in size than ε₂ in both, and no such range is 0.05 eV wide. Within that stretch it comes nearest at 3.92 eV, where ε is −2.1 + 6.6i across c and 1.2 + 8.4i along c."]}, "run_times": {"this_property": ["r²SCAN+rVV10 single point with independent-particle optics (4 atoms, 864 k-points, 70 bands, k·p interpolation between the k-points): 80 s on 4 vCPUs (Intel Xeon)."]}}